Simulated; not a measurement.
{"series": "On the (100) face of a rock-salt oxide, a metal atom takes 1 tfac", "what_changes": "the compound", "about": "These values are gathered from the members' own records, and the series may have further members that aren't given here. A pair of members is compared in the methods that have both. The methods disagree on it if two put it in opposite orders, each by more than any stated margin, and it's otherwise too close to tell if one is within that margin. Signs are counted likewise. A percentage is null where the mean size is within the margin. Agreement between methods doesn't show that they're right.", "quantities": [{"quantity": "the energy to take up the last ligand from its acid, in eV", "methods_and_checks": ["A model of a step in thermal atomic layer etching. Materials and reagents are varied systematically, so this pair needn't be a known or workable etch. Each value is the energy of its equation's right side less the left, so a large positive one is a very unfavourable step. What isn't in square brackets is a gas. Each gas is the one written molecule, though some would condense or form dimers, as those of Al and Ga do strongly. Plane-wave PAW DFT, with no zero-point terms. Learned potentials proposed the structures, r²SCAN+rVV10 converged them, and any other method is a single point on those. RPBE has no dispersion term, so can put a state that dispersion binds, as it does a large adsorbed molecule, far too high. This sort missed our check against whether acetylacetone etches oxide powders continuously, a little or not at all, which tests only an order. Over 9 cases, the energy of an atom's whole removal from one flat face in r²SCAN+rVV10 put 7 of 20 like pairs (35%) in the measured order, where the mark was 75% and chance gives 50%. So these energies alone don't tell which oxides an acid etches. No other acid was tested. Split afterwards, 4 of 6 pairs of one valence were right, but only 3 of the other 14. The likely reason is that these energies lack the entropy of the gas that is used up, and so favour a metal that takes more ligands. With two or more ligands on the atom, one search alone can miss a far lower form. "], "members": [{"member": "CaO", "note": "[surface] + Htfac → [Ca with 1 tfac, 1 H]. tfac is trifluoroacetylacetonate.", "r²SCAN+rVV10": -2.65, "HSE06-D3(BJ)": -2.7, "rev-vdW-DF2": -2.25, "RPBE": -1.15, "ωB97M-V": -2.7}, {"member": "MgO", "note": "[surface] + Htfac → [Mg with 1 tfac, 1 H]. tfac is trifluoroacetylacetonate.", "r²SCAN+rVV10": -1.79, "HSE06-D3(BJ)": -1.82, "rev-vdW-DF2": -1.35, "RPBE": -0.05, "ωB97M-V": -1.81}, {"member": "NiO", "note": "[surface] + Htfac → [Ni with 1 tfac, 1 H]. tfac is trifluoroacetylacetonate. HSE06-D3(BJ) is less sure here.", "r²SCAN+rVV10": -1.71, "HSE06-D3(BJ)": -1.42, "rev-vdW-DF2": -1.1, "RPBE": 0.7, "ωB97M-V": -1.7}], "agreement": {"margin": 0.03, "all methods but RPBE": {"on_each_member's_sign": {"agree": 3, "disagree": 0}, "on_each_pair's_order": {"agree": 3, "disagree": 0}}, "all methods": {"on_each_member's_sign": {"agree": 2, "disagree": 1}, "on_each_pair's_order": {"agree": 3, "disagree": 0}}, "HSE06-D3(BJ) against r²SCAN+rVV10": {"on_each_member's_sign": {"agree": 3, "disagree": 0}, "on_each_pair's_order": {"agree": 3, "disagree": 0}, "mean_difference": 0.07, "mean_absolute_difference_as_percent_of_the_mean_size": 6.0, "mean_absolute_difference_in_changes_between_members_as_percent_of_their_mean_size": 36.2}, "rev-vdW-DF2 against r²SCAN+rVV10": {"on_each_member's_sign": {"agree": 3, "disagree": 0}, "on_each_pair's_order": {"agree": 3, "disagree": 0}, "mean_difference": 0.483, "mean_absolute_difference_as_percent_of_the_mean_size": 23.6, "mean_absolute_difference_in_changes_between_members_as_percent_of_their_mean_size": 22.3}, "ωB97M-V against r²SCAN+rVV10": {"on_each_member's_sign": {"agree": 3, "disagree": 0}, "on_each_pair's_order": {"agree": 3, "disagree": 0}, "mean_difference": -0.02, "mean_absolute_difference_as_percent_of_the_mean_size": 1.3, "mean_absolute_difference_in_changes_between_members_as_percent_of_their_mean_size": 6.4}, "RPBE against r²SCAN+rVV10": {"on_each_member's_sign": {"agree": 2, "disagree": 1}, "on_each_pair's_order": {"agree": 3, "disagree": 0}, "mean_difference": 1.88, "mean_absolute_difference_as_percent_of_the_mean_size": 91.9, "mean_absolute_difference_in_changes_between_members_as_percent_of_their_mean_size": 96.8}}}]}